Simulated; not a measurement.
{"formula": "MgNi2P", "space_group": "Pnma", "property": "phonon spectrum", "method": {"name": "harmonic phonons by finite displacements in r²SCAN", "program": "The DFT code for the forces and phonopy 4.13 for the interpolation, with our own scripts for the force constants and sums", "known_error": "In our tests on crystals that r²SCAN makes metals without moments, the entropy at 298 K was typically 2% from the measured one and at worst 13% too low (13 crystals), the highest optical frequency at Γ, without any longitudinal shift, typically 4% and at worst 14% (14), and the zone's boundary wasn't tested."}, "notes": ["The force constants are from frozen waves at 12 distinct wavevectors, on a superlattice that is at least 12 Å across.", "The electrons are smeared by 0.15 eV, which weakens any anomaly that comes from the Fermi surface.", "The sums over the modes are given whether or not the crystal survives to each temperature, and leave out anharmonicity, thermal expansion and the electrons' part.", "The k-points can move a metal's low modes far: in our tests a denser mesh raised one by half in one metal, and made a large imaginary one real in another.", "An instability that the Fermi surface causes between the calculated wavevectors could be missed, as could a weak one to a uniform strain.", "The Debye temperature is that of a Debye spectrum with the same mean frequency, and can lie far from the usual one, which rests on the sound waves.", "The dispersion's lines are in the reciprocal axes of the conventional cell, and run from Γ up to the wave that doubles the primitive cell. A point with * is interpolated, which is least sure for the lowest branches, and can make a real mode imaginary.", "Wavevectors q are in the reciprocal axes of the conventional cell."], "values": {"has_imaginary_modes": false, "highest_frequency_cm-1": 419, "optical_frequencies_at_gamma_cm-1": [92, 96, 107, 122, 133, 138, 139, 146, 149, 150, 156, 157, 163, 170, 186, 187, 198, 202, 207, 215, 216, 228, 228, 235, 236, 237, 252, 255, 261, 266, 267, 270, 281, 340, 351, 359, 365, 375, 379, 387, 389, 393, 394, 403, 404], "frequencies_at_zone_boundary_cm-1": {"q = (1/2, 0, 0)": [74, 74, 82, 82, 99, 99, 130, 130, 134, 134, 147, 147, 147, 147, 161, 161, 188, 188, 198, 198, 202, 202, 214, 214, 220, 220, 231, 231, 242, 242, 252, 252, 269, 269, 281, 281, 351, 351, 360, 360, 365, 365, 377, 377, 404, 404, 412, 412], "q = (0, 1/2, 0)": [74, 74, 90, 90, 122, 122, 129, 129, 135, 135, 147, 147, 170, 170, 172, 172, 194, 194, 199, 199, 205, 205, 215, 215, 218, 218, 228, 228, 236, 236, 249, 249, 255, 255, 270, 270, 340, 340, 373, 373, 379, 379, 392, 392, 399, 399, 401, 401], "q = (1/2, 0, 1/2)": [93, 93, 108, 108, 115, 115, 125, 125, 138, 138, 153, 153, 153, 153, 161, 161, 195, 195, 198, 198, 215, 215, 216, 216, 219, 219, 236, 236, 249, 249, 254, 254, 279, 279, 284, 284, 358, 358, 358, 358, 362, 362, 376, 376, 395, 395, 407, 407], "q = (0, 0, 1/2)": [97, 97, 107, 107, 115, 115, 125, 125, 139, 139, 146, 146, 152, 152, 156, 156, 192, 192, 205, 205, 214, 214, 218, 218, 225, 225, 239, 239, 243, 243, 252, 252, 277, 277, 295, 295, 341, 341, 362, 362, 364, 364, 374, 374, 385, 385, 419, 419], "q = (1/2, 1/2, 0)": [98, 98, 98, 98, 114, 114, 114, 114, 140, 140, 140, 140, 167, 167, 167, 167, 202, 202, 202, 202, 214, 214, 214, 214, 220, 220, 220, 220, 240, 240, 240, 240, 263, 263, 263, 263, 357, 357, 357, 357, 379, 379, 379, 379, 407, 407, 407, 407], "q = (0, 1/2, 1/2)": [103, 103, 104, 104, 121, 121, 136, 136, 142, 142, 143, 143, 169, 169, 180, 180, 200, 200, 204, 204, 206, 206, 216, 216, 221, 221, 229, 229, 249, 249, 249, 249, 270, 270, 290, 290, 337, 337, 360, 360, 372, 372, 379, 379, 388, 388, 419, 419], "q = (1/2, 1/2, 1/2)": [118, 118, 118, 118, 125, 125, 125, 125, 147, 147, 147, 147, 165, 165, 165, 165, 196, 196, 196, 196, 214, 214, 214, 214, 225, 225, 225, 225, 250, 250, 250, 250, 278, 278, 278, 278, 355, 355, 355, 355, 377, 377, 377, 377, 401, 401, 401, 401]}, "dispersion_cm-1": {"(ζ, 0, 0)": {"ζ = 0": [0, 0, 0, 92, 96, 107, 122, 133, 138, 139, 146, 149, 150, 156, 157, 163, 170, 186, 187, 198, 202, 207, 215, 216, 228, 228, 235, 236, 237, 252, 255, 261, 266, 267, 270, 281, 340, 351, 359, 365, 375, 379, 387, 389, 393, 394, 403, 404], "ζ = 1/4*": [40, 48, 77, 89, 94, 98, 121, 128, 135, 143, 144, 145, 153, 153, 158, 161, 184, 187, 188, 198, 208, 209, 209, 218, 219, 229, 230, 234, 237, 250, 256, 256, 259, 274, 275, 283, 341, 354, 359, 363, 369, 376, 378, 382, 398, 401, 407, 410], "ζ = 1/2": [74, 74, 82, 82, 99, 99, 130, 130, 134, 134, 147, 147, 147, 147, 161, 161, 188, 188, 198, 198, 202, 202, 214, 214, 220, 220, 231, 231, 242, 242, 252, 252, 269, 269, 281, 281, 351, 351, 360, 360, 365, 365, 377, 377, 404, 404, 412, 412]}, "(0, ζ, 0)": {"ζ = 0": [0, 0, 0, 92, 96, 107, 122, 133, 138, 139, 146, 149, 150, 156, 157, 163, 170, 186, 187, 198, 202, 207, 215, 216, 228, 228, 235, 236, 237, 252, 255, 261, 266, 267, 270, 281, 340, 351, 359, 365, 375, 379, 387, 389, 393, 394, 403, 404], "ζ = 1/4*": [41, 49, 88, 89, 106, 116, 129, 129, 130, 136, 146, 149, 150, 162, 165, 166, 175, 189, 198, 200, 201, 209, 215, 216, 226, 228, 232, 236, 237, 245, 254, 255, 259, 259, 267, 274, 338, 347, 368, 369, 376, 380, 390, 391, 393, 397, 403, 403], "ζ = 1/2": [74, 74, 90, 90, 122, 122, 129, 129, 135, 135, 147, 147, 170, 170, 172, 172, 194, 194, 199, 199, 205, 205, 215, 215, 218, 218, 228, 228, 236, 236, 249, 249, 255, 255, 270, 270, 340, 340, 373, 373, 379, 379, 392, 392, 399, 399, 401, 401]}, "(0, 0, ζ)": {"ζ = 0": [0, 0, 0, 92, 96, 107, 122, 133, 138, 139, 146, 149, 150, 156, 157, 163, 170, 186, 187, 198, 202, 207, 215, 216, 228, 228, 235, 236, 237, 252, 255, 261, 266, 267, 270, 281, 340, 351, 359, 365, 375, 379, 387, 389, 393, 394, 403, 404], "ζ = 1/4": [54, 56, 89, 104, 105, 120, 122, 131, 135, 144, 146, 148, 152, 153, 159, 159, 177, 194, 199, 200, 202, 202, 213, 221, 231, 234, 238, 238, 238, 247, 254, 256, 258, 277, 279, 291, 344, 351, 359, 364, 370, 373, 374, 378, 389, 390, 413, 414], "ζ = 1/2": [97, 97, 107, 107, 115, 115, 125, 125, 139, 139, 146, 146, 152, 152, 156, 156, 192, 192, 205, 205, 214, 214, 218, 218, 225, 225, 239, 239, 243, 243, 252, 252, 277, 277, 295, 295, 341, 341, 362, 362, 364, 364, 374, 374, 385, 385, 419, 419]}}, "density_of_states": {"bin_width_cm-1": 25, "percent_of_modes": [0, 0, 1, 4, 8, 12, 8, 7, 13, 11, 8, 4, 0, 3, 9, 8, 5]}, "mean_frequency_cm-1": 234, "mean_frequency_by_element_cm-1": {"Mg": 241, "Ni": 183, "P": 330}, "debye_temperature_of_the_mean_frequency_K": 449, "widest_gap_cm-1": 42, "branch_groups": [{"branches": 36, "range_cm-1": [0, 295], "kinetic_energy_percent": {"Ni": 62, "Mg": 29}}, {"branches": 12, "range_cm-1": [337, 419], "kinetic_energy_percent": {"P": 74, "Ni": 13, "Mg": 13}}], "zero_point_energy_meV_per_atom": 43.5, "vibrational_free_energy_meV_per_atom": {"50 K": 43, "100 K": 41, "200 K": 29, "298 K": 7, "600 K": -102, "1000 K": -305}, "vibrational_entropy_J_per_K_mol_atoms": {"50 K": 1.4, "100 K": 6.5, "200 K": 17.4, "298 K": 25.8, "600 K": 42.1, "1000 K": 54.6}, "isochoric_heat_capacity_J_per_K_mol_atoms": {"50 K": 3.7, "100 K": 11.5, "200 K": 19.5, "298 K": 22.2, "600 K": 24.2, "1000 K": 24.7}, "isochoric_specific_heat_at_298_K_J_per_g_K": 0.513, "mean_on_site_force_constant_N_per_m": {"Mg": 90, "Ni": 134, "P": 213}, "rms_displacement_along_one_axis_at_298_K_Å": {"Mg": 0.089, "Ni": 0.079, "P": 0.068}, "rms_displacement_along_one_axis_at_0_K_Å": {"Mg": 0.057, "Ni": 0.043, "P": 0.044}, "rms_displacement_by_axis_at_298_K_Å": {"Mg": {"a": 0.084, "b": 0.099, "c": 0.083}, "Ni": {"a": 0.081, "b": 0.066, "c": 0.089}, "P": {"a": 0.067, "b": 0.067, "c": 0.071}}}, "structure": {"cell": {"a": 6.405, "b": 6.294, "c": 4.98}, "sites": [["Mg", "4c", 0.0184, 0.25, 0.1268], ["Ni", "8d", 0.1742, 0.0535, 0.5995], ["P", "4c", 0.3738, 0.25, 0.8767]], "relaxed_in": "r²SCAN", "starting_structure": "a calculated one from the Materials Project"}, "ground_state": {"method": "r²SCAN", "program": "dft", "energy_above_hull_meV_per_atom": 0, "magnetic_order": "none"}, "notes_on_the_results": {"notes": ["The zone's boundary is listed only where a wave doubles the cell. The softest mode there has 72% of its kinetic energy on Ni, 15% on P and 13% on Mg, and moves the atoms mostly along c."]}, "run_times": {"this_property": ["r²SCAN single point, 87 runs: from 26 s (16 atoms, 512 k-points) to 19 min (64 atoms, 128 k-points) on 16 vCPUs, summing to 5.8 h.", "phonopy, phonon spectrum and thermal properties from given force constants (16 atoms): 2 s on 4 vCPUs (Intel Xeon).", "phonopy, phonon density of states from given force constants (16 atoms): 1 s on 4 vCPUs (Intel Xeon).", "phonopy, phonon dispersion from given force constants (16 atoms): 1 s on 4 vCPUs (Intel Xeon).", "Together these used 93 vCPU-hours."]}}